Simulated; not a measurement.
{"material": "Fm-3m HfB₁₂(111) on P6₃/mmc Ti₃Al(0001)", "family": "joints between two conductors", "design": {"substrate": "Ti3Al", "film": "HfB12", "fit": 1}, "method": "One abrupt interface between two stoichiometric slabs in vacuum, at 0 K, with the film strained to the substrate. Indices are on the axes of each space group's standard setting. Each crystal was relaxed beforehand in r²SCAN+rVV10 in VASP. The learned potential PET-MAD ranked its faces and endings, and with D3 chose the arrangement, and but for magnetic metals and some other magnets set the film's thinning and inner displacements and each slab's far face, which DFT holds as they are. r²SCAN+rVV10 in our DFT code (PAW, 480 eV, dipole correction) relaxed up to 6 Å on each side of the interface, and the same atoms of each slab alone, for up to three pairs of endings. The values are those of the pair with the highest work of separation less the cost of its two cuts, which is the potential's less what the bare slabs gain in DFT.", "check_against_measurements": {"summary": "The works were compared with published values for 30 pairs. The 6 pairs of solid elements, whose values rest on estimated surface energies, were 0.27 J/m² off (root mean square), but the 24 of a metal on a carbide, nitride or boride, mostly measured as liquid drops and then raised by 28% (the median by which the solid metals' calculated surface energies exceed their liquids' measured surface tensions), were 1.3 J/m² too high on average, and their differences hardly beat predicting none (1.15 against 1.26 J/m²). The work functions of 41 faces, nearly all of elements, were 0.31 eV off, and 0.11 eV too low on average. Works between other compounds, and the distance, are unchecked. About a fifth of the library was added after this comparison: most of its magnets, ordered alloys and semimetals, every crystal of over 24 atoms, and those with Pr, Nd or a noble gas.", "properties": {"work of separation": {"bar": "missed, with an error in a change of 1.18 J/m², against a bar of 0.45 and 1.44 for predicting no change", "least_change_taken_as_resolved": "1.45 J/m²"}, "contact potential": {"bar": "missed, with an error in a change of 0.41 eV, against a bar of 0.30 and 0.82 for predicting no change", "least_change_taken_as_resolved": "0.45 eV"}}}, "warnings": ["Nothing tests how far the two crystals would react in time, or whether this interface could be grown. Other faces, endings or oxygen contents can give very different values."], "substrate": {"formula": "Ti3Al", "space_group": "P6_3/mmc", "lattice_lengths_A": [5.74, 5.74, 4.624], "face": "(0001)", "cells_in_the_ending": 1, "outer_planes_before_relaxing": "Ti₃Al, Ti₃Al at 2.3 Å", "on_the_relaxed_bare_face": "each element's outermost atom lies at a depth of 0.0 Å for Al and 0.1 Å for Ti", "bare_work_function_eV": 4.35}, "film": {"formula": "HfB12", "space_group": "Fm-3m", "lattice_lengths_A": [7.364, 7.364, 7.364], "face": "(111)", "cells_in_the_ending": 1, "outer_planes_before_relaxing": "B₆, B₃ at 1.4 Å, Hf at 2.1 Å, B₃ at 2.8 Å", "on_the_relaxed_bare_face": "each element's outermost atom lies at a depth of 0.0 Å for B and 3.2 Å for Hf", "note": "The lattice lengths are the unstrained crystal's, and the bare levels the strained film's.", "bare_work_function_eV": 5.13}, "fit": "4 cells of HfB₁₂(111) on 3 of Ti₃Al(0001), with [1-10] along [1-100], in 85.6 Å² and 216 atoms; the film is strained by −4.5% and −4.5% in the plane and +0.8% along its normal", "values": {"work_of_separation_J_per_m2": 7.14, "shortest_distance_across_A": 2.29, "contact_potential_eV": 0.79}, "standard_errors": {}, "definitions": {"work_of_separation_J_per_m2": "The energy to part the interface into two relaxed slabs, with the film still strained.", "shortest_distance_across_A": "The shortest distance between an atom of the substrate and one of the film.", "contact_potential_eV": "The film's work function less the substrate's, on the bare faces that join."}, "search": ["the learned potential PET-MAD, with D3's dispersion, relaxed 32 placings of 2 pairs of endings, and has a work of separation of 7.44 J/m² for this one", "Ti₃Al ends, before relaxing and in one cell of its face, in Ti₃Al, Ti₃Al at 2.3 Å", "HfB₁₂ ends, before relaxing and in one cell of its face, in B₆, B₃ at 1.4 Å, Hf at 2.1 Å, B₃ at 2.8 Å"], "other_endings": [], "bonding": "shortest distance across 2.29 Å (B–Ti, the film's atom first); contacts within 1.17 times their covalent radii and 0.7 Å of both atoms' shortest: B–Ti 63.1 per nm² at 2.29–2.37 Å, B–Al 21.0 per nm² at 2.35–2.38 Å", "structure": {"cell_A": [[0.0, 9.943, 0.0], [-8.611, -4.971, 0.0], [0.0, 0.0, 35.84]], "symbols": "Ti Ti Ti Al Ti Ti Ti Al Ti Ti Ti Al Ti Ti Ti Al Ti Ti Ti Al Ti Ti Ti Al Ti Ti Ti Al Ti Ti Ti Al Ti Ti Ti Al Ti Ti Ti Al Ti Ti Ti Al Ti Ti Ti Al Ti Ti Ti Al Ti Ti Ti Al Ti Ti Ti Al B B B Hf B B B B B B B B B B B B Hf B B B B B B B B B B B B Hf B B B B B B B B B B B B Hf B B B B B B B B B B B B Hf B B B B B B B B B B B B Hf B B B B B B B B B B B B Hf B B B B B B B B B B B B Hf B B B B B B B B B B B B Hf B B B B B B B B B B B B Hf B B B B B B B B B B B B Hf B B B B B B B B B B B B Hf B B B B B B B B B", "substrate_atoms": 60, "positions_from_the_learned_potential_A": [[-4.22, 0.87, 6.84], [-2.87, 3.21, 6.83], [-1.53, 0.88, 6.83], [-5.74, 3.31, 6.73], [-4.32, 4.13, 9.06], [-5.74, 1.68, 9.06], [-7.15, 4.13, 9.06], [-2.87, 1.66, 9.12], [-4.28, 0.85, 11.4], [-2.87, 3.28, 11.4], [-1.46, 0.85, 11.4], [-5.74, 3.31, 11.4], [-4.33, 4.11, 13.69], [-5.75, 1.7, 13.69], [-7.13, 4.14, 13.69], [-2.87, 1.67, 13.72], [-4.3, 0.82, 15.97], [-2.87, 3.3, 16.07], [-1.45, 0.82, 15.97], [-5.75, 3.31, 16.04], [-7.09, 5.85, 6.84], [-5.74, -1.76, 6.83], [-4.4, 5.85, 6.83], [-0.0, 3.31, 6.73], [-7.2, -0.84, 9.06], [-8.61, -3.29, 9.06], [-1.41, 4.13, 9.06], [-5.74, -3.31, 9.12], [-7.15, 5.82, 11.4], [-5.74, -1.69, 11.4], [-4.34, 5.82, 11.4], [-0.0, 3.31, 11.4], [-7.21, -0.84, 13.69], [-8.6, -3.27, 13.69], [-1.4, 4.11, 13.69], [-5.75, -3.32, 13.72], [-7.17, 5.8, 16.06], [-5.73, -1.66, 15.97], [-4.3, 5.81, 15.96], [-0.0, 3.31, 16.05], [-1.35, 5.85, 6.84], [-0.0, 8.18, 6.83], [-7.27, 0.88, 6.83], [-2.87, 8.28, 6.73], [-1.45, 9.1, 9.06], [-2.87, 6.66, 9.06], [-4.28, -0.84, 9.06], [-8.61, 1.66, 9.12], [-1.41, 5.82, 11.4], [-8.61, 3.28, 11.4], [-7.21, 0.85, 11.4], [-2.87, 8.29, 11.4], [-1.48, -0.85, 13.68], [-2.86, 6.69, 13.68], [-4.26, -0.86, 13.68], [-8.6, 1.65, 13.72], [-1.44, 5.81, 15.97], [-0.02, 8.28, 15.97], [-7.19, 0.84, 16.06], [-2.87, -1.66, 16.03], [-1.9, 1.62, 29.1], [-1.9, 0.03, 29.11], [-0.52, 0.82, 29.11], [-4.3, 0.83, 28.21], [-2.38, 2.47, 27.77], [-2.38, 4.16, 27.77], [-3.85, 3.31, 27.77], [-0.02, 1.67, 26.31], [-1.41, 2.47, 26.31], [-0.02, 9.93, 26.31], [-1.41, 9.12, 26.31], [-2.87, 1.63, 26.31], [-2.87, 0.02, 26.31], [-3.37, 4.17, 24.85], [-3.37, 2.45, 24.85], [-1.88, 3.31, 24.85], [-1.44, 0.83, 24.16], [-3.81, 4.94, 23.46], [-3.81, 1.68, 23.46], [-0.99, 3.31, 23.46], [-1.46, -0.82, 22.01], [-2.85, -0.01, 22.02], [-1.46, 2.47, 22.01], [-2.85, 1.67, 22.01], [-4.31, 4.11, 22.01], [-4.31, 2.51, 22.01], [-0.5, 9.14, 20.57], [-0.5, 2.46, 20.57], [-3.31, 0.82, 20.56], [-2.88, 3.31, 19.94], [-0.92, -0.03, 19.16], [-0.93, 1.7, 19.18], [-2.43, 0.85, 19.16], [-2.88, 1.63, 17.64], [-4.31, 2.46, 17.65], [-2.89, 4.99, 17.63], [-4.31, 4.15, 17.66], [-1.43, 4.14, 17.68], [-1.43, 2.48, 17.67], [-1.9, 6.59, 29.1], [-1.9, 5.0, 29.11], [-0.52, 5.79, 29.11], [-4.3, 5.8, 28.21], [-2.38, 7.44, 27.77], [-2.38, -0.81, 27.77], [-3.85, -1.66, 27.77], [-0.02, 6.64, 26.31], [-1.41, 7.44, 26.31], [-0.02, 4.96, 26.31], [-1.41, 4.15, 26.31], [-2.87, 6.6, 26.31], [-2.87, 4.99, 26.31], [-3.37, -0.8, 24.85], [-3.37, 7.42, 24.85], [-1.88, 8.28, 24.85], [-1.44, 5.8, 24.16], [-3.81, -0.03, 23.46], [-3.81, 6.65, 23.46], [-0.99, 8.28, 23.46], [-1.46, 4.16, 22.01], [-2.85, 4.96, 22.02], [-1.46, 7.44, 22.01], [-2.85, 6.64, 22.01], [-4.31, -0.86, 22.01], [-4.31, -2.46, 22.01], [-0.49, 4.17, 20.57], [-0.5, 7.43, 20.56], [-3.32, 5.8, 20.56], [-2.87, 8.28, 19.69], [-0.93, 4.93, 19.18], [-0.92, 6.65, 19.16], [-2.43, 5.77, 19.16], [-2.88, 6.62, 17.66], [-4.31, 7.44, 17.65], [-2.88, 0.01, 17.65], [-4.31, -0.82, 17.66], [-1.43, 9.11, 17.66], [-1.43, 7.46, 17.65], [-6.2, -0.86, 29.1], [-6.21, -2.46, 29.11], [-4.82, -1.66, 29.11], [-8.61, -1.66, 28.21], [-6.69, -0.02, 27.77], [-6.69, 1.67, 27.77], [-8.15, 0.83, 27.77], [-4.33, -0.82, 26.31], [-5.72, -0.01, 26.31], [-4.33, 7.44, 26.31], [-5.72, 6.64, 26.31], [-7.18, -0.86, 26.31], [-7.18, -2.46, 26.31], [-7.67, 1.68, 24.85], [-7.67, -0.03, 24.85], [-6.19, 0.83, 24.85], [-5.74, -1.66, 24.16], [-8.12, 2.46, 23.46], [-8.12, -0.81, 23.46], [-5.29, 0.83, 23.46], [-5.77, -3.3, 22.01], [-7.15, -2.5, 22.02], [-5.77, -0.01, 22.01], [-7.15, -0.81, 22.01], [-0.0, 6.6, 22.01], [-0.0, 5.0, 22.01], [-4.8, 6.66, 20.56], [-4.8, -0.03, 20.57], [-7.63, -1.66, 20.57], [-7.17, 0.83, 19.92], [-5.26, -2.53, 19.16], [-5.26, -0.78, 19.17], [-6.75, -1.66, 19.18], [-7.18, -0.84, 17.67], [-0.01, 4.96, 17.66], [-7.2, 2.49, 17.66], [-0.02, 6.64, 17.64], [-5.73, 1.65, 17.67], [-5.72, -0.0, 17.64], [-6.2, 4.11, 29.1], [-6.21, 2.51, 29.11], [-4.82, 3.31, 29.11], [-8.61, 3.32, 28.21], [-6.69, 4.95, 27.77], [-6.69, -3.3, 27.77], [-8.15, -4.14, 27.77], [-4.33, 4.15, 26.31], [-5.72, 4.96, 26.31], [-4.33, 2.47, 26.31], [-5.72, 1.67, 26.31], [-7.18, 4.12, 26.31], [-7.18, 2.51, 26.31], [-7.67, -3.29, 24.85], [-7.67, 4.94, 24.85], [-6.19, 5.8, 24.85], [-5.74, 3.31, 24.16], [-8.12, -2.52, 23.46], [-8.12, 4.16, 23.46], [-5.29, 5.8, 23.46], [-5.77, 1.67, 22.01], [-7.15, 2.47, 22.02], [-5.77, 4.96, 22.01], [-7.15, 4.16, 22.01], [-0.0, 1.63, 22.01], [-0.0, 0.03, 22.01], [-4.79, 1.68, 20.57], [-4.8, 4.95, 20.57], [-7.63, 3.31, 20.57], [-7.17, 5.79, 19.92], [-5.23, 2.45, 19.17], [-5.24, 4.18, 19.17], [-6.74, 3.31, 19.17], [-7.19, 4.13, 17.66], [-0.02, 9.92, 17.63], [-7.18, -2.48, 17.67], [-0.01, 1.66, 17.67], [-5.72, 6.63, 17.64], [-5.73, 4.98, 17.66]], "relaxed_positions_A": [[-4.22, 0.87, 6.84], [-2.87, 3.21, 6.83], [-1.53, 0.88, 6.83], [-5.74, 3.31, 6.73], [-4.32, 4.13, 9.06], [-5.74, 1.68, 9.06], [-7.15, 4.13, 9.06], [-2.87, 1.66, 9.12], [-4.28, 0.85, 11.4], [-2.87, 3.28, 11.4], [-1.46, 0.85, 11.4], [-5.74, 3.31, 11.4], [-4.32, 4.1, 13.72], [-5.77, 1.69, 13.72], [-7.13, 4.15, 13.72], [-2.87, 1.67, 13.7], [-4.3, 0.84, 15.99], [-2.87, 3.3, 16.07], [-1.44, 0.83, 15.99], [-5.74, 3.31, 16.0], [-7.09, 5.85, 6.84], [-5.74, -1.76, 6.83], [-4.4, 5.85, 6.83], [-0.0, 3.31, 6.73], [-7.2, -0.84, 9.06], [-8.61, -3.29, 9.06], [-1.41, 4.13, 9.06], [-5.74, -3.31, 9.12], [-7.15, 5.82, 11.4], [-5.74, -1.69, 11.4], [-4.34, 5.82, 11.4], [0.0, 3.31, 11.4], [-7.21, -0.82, 13.73], [-8.58, -3.29, 13.73], [-1.42, 4.1, 13.73], [-5.75, -3.32, 13.7], [-7.16, 5.8, 16.07], [-5.74, -1.67, 15.99], [-4.31, 5.8, 15.99], [0.0, 3.32, 16.0], [-1.35, 5.85, 6.84], [-0.0, 8.18, 6.83], [-7.27, 0.88, 6.83], [-2.87, 8.28, 6.73], [-1.45, 9.1, 9.06], [-2.87, 6.66, 9.06], [-4.28, -0.84, 9.06], [-8.61, 1.66, 9.12], [-1.41, 5.82, 11.4], [-8.61, 3.28, 11.4], [-7.21, 0.85, 11.4], [-2.87, 8.29, 11.4], [-1.47, -0.84, 13.7], [-2.87, 6.66, 13.7], [-4.27, -0.85, 13.7], [-8.6, 1.65, 13.7], [-1.43, 5.8, 15.99], [0.01, 8.28, 15.99], [-7.19, 0.84, 16.07], [-2.87, -1.66, 15.96], [-1.9, 1.62, 29.13], [-1.9, 0.03, 29.14], [-0.52, 0.82, 29.14], [-4.3, 0.83, 28.24], [-2.38, 2.47, 27.8], [-2.38, 4.16, 27.8], [-3.85, 3.31, 27.8], [-0.02, 1.67, 26.34], [-1.41, 2.47, 26.34], [-0.02, 9.93, 26.34], [-1.41, 9.12, 26.34], [-2.87, 1.63, 26.34], [-2.87, 0.02, 26.34], [-3.37, 4.17, 24.88], [-3.36, 2.45, 24.88], [-1.88, 3.31, 24.88], [-1.44, 0.83, 24.19], [-3.81, 4.94, 23.5], [-3.81, 1.68, 23.49], [-0.99, 3.31, 23.49], [-1.46, -0.82, 22.05], [-2.85, -0.02, 22.05], [-1.46, 2.47, 22.04], [-2.85, 1.67, 22.04], [-4.31, 4.11, 22.05], [-4.31, 2.51, 22.05], [-0.5, 9.14, 20.59], [-0.5, 2.45, 20.6], [-3.31, 0.82, 20.59], [-2.88, 3.32, 19.68], [-0.92, -0.03, 19.18], [-0.93, 1.7, 19.2], [-2.43, 0.83, 19.18], [-2.88, 1.63, 17.65], [-4.3, 2.46, 17.67], [-2.88, 5.0, 17.64], [-4.3, 4.16, 17.66], [-1.43, 4.14, 17.68], [-1.43, 2.48, 17.69], [-1.9, 6.59, 29.13], [-1.9, 5.0, 29.14], [-0.52, 5.79, 29.14], [-4.3, 5.8, 28.24], [-2.38, 7.44, 27.8], [-2.38, -0.81, 27.8], [-3.85, -1.66, 27.8], [-0.02, 6.64, 26.34], [-1.41, 7.44, 26.34], [-0.02, 4.95, 26.34], [-1.41, 4.15, 26.34], [-2.87, 6.6, 26.34], [-2.87, 4.99, 26.34], [-3.37, -0.81, 24.88], [-3.36, 7.42, 24.88], [-1.88, 8.28, 24.88], [-1.44, 5.8, 24.19], [-3.81, -0.03, 23.5], [-3.81, 6.65, 23.49], [-0.99, 8.28, 23.49], [-1.46, 4.15, 22.05], [-2.85, 4.96, 22.05], [-1.46, 7.44, 22.04], [-2.85, 6.64, 22.04], [-4.31, -0.86, 22.05], [-4.31, -2.46, 22.05], [-0.49, 4.17, 20.61], [-0.5, 7.42, 20.59], [-3.31, 5.79, 20.59], [-2.86, 8.29, 19.64], [-0.93, 4.93, 19.2], [-0.93, 6.65, 19.18], [-2.43, 5.78, 19.18], [-2.88, 6.62, 17.64], [-4.3, 7.44, 17.66], [-2.88, 0.01, 17.65], [-4.3, -0.82, 17.64], [-1.42, 9.11, 17.65], [-1.42, 7.46, 17.66], [-6.2, -0.87, 29.13], [-6.2, -2.46, 29.14], [-4.82, -1.66, 29.14], [-8.61, -1.66, 28.24], [-6.69, -0.02, 27.8], [-6.69, 1.67, 27.8], [-8.15, 0.83, 27.8], [-4.33, -0.82, 26.34], [-5.72, -0.02, 26.34], [-4.33, 7.44, 26.34], [-5.72, 6.64, 26.34], [-7.18, -0.86, 26.34], [-7.18, -2.46, 26.34], [-7.67, 1.68, 24.88], [-7.67, -0.03, 24.88], [-6.19, 0.82, 24.88], [-5.74, -1.66, 24.19], [-8.12, 2.45, 23.5], [-8.12, -0.81, 23.49], [-5.29, 0.82, 23.49], [-5.77, -3.3, 22.05], [-7.15, -2.5, 22.05], [-5.77, -0.02, 22.04], [-7.15, -0.82, 22.04], [-0.0, 6.6, 22.05], [-0.0, 5.0, 22.05], [-4.8, 6.66, 20.59], [-4.81, -0.04, 20.59], [-7.62, -1.66, 20.61], [-7.17, 0.84, 19.67], [-5.25, -2.52, 19.18], [-5.26, -0.79, 19.18], [-6.75, -1.66, 19.2], [-7.18, -0.83, 17.68], [-0.0, 4.97, 17.69], [-7.2, 2.49, 17.67], [-0.01, 6.65, 17.65], [-5.73, 1.65, 17.66], [-5.71, 0.0, 17.65], [-6.2, 4.11, 29.13], [-6.2, 2.51, 29.14], [-4.82, 3.31, 29.14], [-8.61, 3.31, 28.24], [-6.69, 4.95, 27.8], [-6.69, -3.3, 27.8], [-8.15, -4.15, 27.8], [-4.33, 4.15, 26.34], [-5.72, 4.96, 26.34], [-4.33, 2.47, 26.34], [-5.72, 1.67, 26.34], [-7.18, 4.11, 26.34], [-7.18, 2.51, 26.34], [-7.67, -3.29, 24.88], [-7.67, 4.94, 24.88], [-6.19, 5.8, 24.88], [-5.74, 3.31, 24.19], [-8.12, -2.52, 23.5], [-8.12, 4.16, 23.49], [-5.29, 5.8, 23.49], [-5.77, 1.67, 22.05], [-7.15, 2.47, 22.05], [-5.77, 4.96, 22.04], [-7.15, 4.16, 22.04], [-0.0, 1.63, 22.05], [-0.0, 0.02, 22.05], [-4.8, 1.68, 20.6], [-4.81, 4.93, 20.59], [-7.62, 3.3, 20.6], [-7.17, 5.79, 19.68], [-5.24, 2.45, 19.18], [-5.24, 4.18, 19.18], [-6.74, 3.3, 19.18], [-7.19, 4.14, 17.67], [-0.01, 9.92, 17.65], [-7.17, -2.48, 17.69], [-0.0, 1.67, 17.68], [-5.71, 6.63, 17.65], [-5.72, 4.99, 17.67]], "largest_force_eV_per_A": 0.057}, "run_times": ["structure search with the learned potential PET-MAD and D3 (216 atoms): 555 s on 16 vCPUs (AMD EPYC).", "r²SCAN+rVV10 relaxation of a slab in our DFT code, 3 runs (60 to 216 atoms): 60 to 650 s each on 16 vCPUs (AMD EPYC, Intel Xeon).", "r²SCAN+rVV10 single point of a slab in our DFT code, 3 runs (60 to 216 atoms): 49 to 787 s each on 16 vCPUs (AMD EPYC, Intel Xeon)."]}